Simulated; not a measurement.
{"formula": "C7H7FN2S", "space_group": "P2_1/c", "property": "relaxed structure and formation energy", "method": {"name": "r²SCAN+rVV10", "program": "dft", "known_error": "On molecular and organic crystals with hydrogen in our tests, none with a Hubbard U, it put 14 formation energies 0.1 eV per atom below their measured enthalpies, and made volumes 5% too small, on average. Its competing phases and elements may have used any of our builds. Put on one zero, their energies agreed within 0.13 meV per atom in nine of ten, but about one magnetic run in fifty ended in another state."}, "notes": ["The hull is built from a list of measured and predicted phases of these elements, in the same method. Most of those were relaxed by a learned potential and then loosely by DFT, which in a few left the potential's cell as it was.", "The formation energy leaves out zero-point energy, which matters with so much hydrogen, and in our tests those of compounds rich in N–H bonds lay 0.06 to 0.19 eV per atom below their measured enthalpies.", "The cohesive energy is relative to free atoms, and not to free molecules.", "An organic compound can lie far above the hull and still keep, since its bonds change only over high barriers.", "The groups are judged by their atoms' distances, and leave out bonds to metals.", "A label such as C1 counts that element's sites, in the structure's order.", "The formation energy is relative to graphite, H₂ molecules, N₂ molecules, orthorhombic S₈ and F₂ molecules.", "Our list of phases has no other structure of this formula, so none was compared.", "In a crystal of molecules, the gap in r²SCAN+rVV10 was typically 35 to 45% narrower than by G₀W₀ in our tests."], "structure": {"cell": {"a": 9.007, "b": 9.672, "c": 8.458, "beta": 94.44}, "sites": [["C", "4e", 0.0677, 0.2516, 0.3877], ["C", "4e", 0.1179, 0.1171, 0.399], ["C", "4e", 0.151, 0.1458, 0.9687], ["C", "4e", 0.2492, 0.08, 0.487], ["C", "4e", 0.2842, 0.179, 0.0541], ["C", "4e", 0.322, 0.6319, 0.1337], ["C", "4e", 0.3342, 0.1851, 0.5616], ["H", "4e", 0.036, 0.7254, 0.6807], ["H", "4e", 0.1124, 0.0396, 0.9631], ["H", "4e", 0.2757, 0.6188, 0.8966], ["H", "4e", 0.3145, 0.0388, 0.7753], ["H", "4e", 0.3455, 0.6173, 0.3738], ["H", "4e", 0.3514, 0.0994, 0.1149], ["H", "4e", 0.4399, 0.161, 0.626], ["N", "4e", 0.289, 0.5611, 0.9976], ["N", "4e", 0.3386, 0.563, 0.2698], ["S", "4e", 0.3413, 0.6932, 0.6304], ["F", "4e", 0.0369, 0.0161, 0.3236]], "relaxed_in": "r²SCAN+rVV10", "before_relaxation": {"source": "a measured one from the Crystallography Open Database", "space_group": "P2_1/c", "cell": {"a": 9.573, "b": 9.778, "c": 8.562, "beta": 97.49}, "sites": [["C", "4e", 0.0721, 0.2449, 0.3928], ["C", "4e", 0.1217, 0.113, 0.4008], ["C", "4e", 0.1549, 0.1535, 0.9703], ["C", "4e", 0.251, 0.078, 0.4825], ["C", "4e", 0.2848, 0.1842, 0.0494], ["C", "4e", 0.3158, 0.6339, 0.1278], ["C", "4e", 0.3342, 0.1824, 0.5542], ["H", "4e", 0.016, 0.736, 0.665], ["H", "4e", 0.123, 0.068, 0.972], ["H", "4e", 0.289, 0.607, 0.91], ["H", "4e", 0.299, 0.015, 0.763], ["H", "4e", 0.326, 0.611, 0.35], ["H", "4e", 0.344, 0.12, 0.103], ["H", "4e", 0.423, 0.157, 0.605], ["N", "4e", 0.2924, 0.5621, 0.9926], ["N", "4e", 0.3186, 0.5672, 0.2625], ["S", "4e", 0.3414, 0.6947, 0.6264], ["F", "4e", 0.0419, 0.0121, 0.3275]]}}, "values": {"formation_energy_eV_per_atom": -0.181, "energy_above_hull_meV_per_atom": 231, "cohesive_energy_eV_per_atom": 4.84, "band_gap_eV": 3.66, "gap_is_direct": false, "least_direct_gap_eV": 3.68, "density_g_per_cm3": 1.54, "volume_Å3_per_atom": 10.2, "magnetic_order": "none", "covalent_groups_of_non_metals_per_formula_unit": {"C7H7FN2S": 1}, "dimensions_of_bonding": 0, "is_polar": false, "nearest_neighbours_Å": {"H–N": 1.01, "C–H": 1.08, "C–N": 1.33, "C–F": 1.35, "C–C": 1.38, "C–S": 1.7}, "neighbours": {"C1, C3, C5 and C7": "1 H at 1.08 Å and 2 C at 1.38 to 1.39 Å (C–C–C 119 to 120°)", "C2": "1 F at 1.35 Å and 2 C at 1.38 and 1.40 Å", "C4": "2 C at 1.39 and 1.40 Å and 1 N at 1.41 Å", "C6": "2 N at 1.33 and 1.35 Å (119° apart) and 1 S at 1.70 Å", "H1, H2, H6 and H7": "1 C at 1.08 Å", "H3 and H5": "1 N at 1.02 Å, facing 1 S at 2.29 to 2.48 Å (N–H···S 154 to 167°)", "H4": "1 N at 1.01 Å", "N1": "1 H at 1.02 Å and 2 C at 1.35 and 1.41 Å (C–N–C 126°)", "N2": "2 H at 1.01 and 1.02 Å (117° apart) and 1 C at 1.33 Å", "S": "1 C at 1.70 Å", "F": "1 C at 1.35 Å"}, "lowest_mixture_of_other_formulas": [{"formula": "C", "share_of_atoms": 0.38}, {"formula": "NH4F", "space_group": "P-43m", "share_of_atoms": 0.333, "formation_energy_eV_per_atom": -0.962, "structure_is_from": "our own calculations"}, {"formula": "(NH4)2S5", "space_group": "P2_1/c", "share_of_atoms": 0.139, "formation_energy_eV_per_atom": -0.3, "structure_is_from": "the Materials Project"}, {"formula": "(NH4)2S", "space_group": "Fm-3m", "share_of_atoms": 0.102, "formation_energy_eV_per_atom": -0.377, "structure_is_from": "OQMD"}, {"formula": "C3H6N6", "space_group": "P2_1/c", "share_of_atoms": 0.046, "formation_energy_eV_per_atom": -0.23}], "energy_above_that_mixture_meV_per_atom": 231}, "measured": ["Measured at an unlisted temperature: a = 9.573 Å, b = 9.778 Å, c = 8.562 Å and β = 97.49° (Steiner, Acta Crystallographica C, 1998; COD 2007538). The relaxed volume is 7.5% smaller. In the measured cell, the relaxed fractional coordinates put every atom but H within 0.20 Å of its measured place, and every H within 0.31 Å. A measured place of H is often rough, above all where it was found with X-rays, which hardly see H and put it too near the atom that it is bonded to."], "notes_on_the_results": {"notes": ["DFT reaches this structure both by itself and after a learned potential has taken the relaxation's first steps. No distortion of lower symmetry was looked for, except any that an order of spins or orbitals brings, so the crystal may be unstable against one.", "Its volume ends 8% smaller than in the measured structure from which it began. The calculation leaves out thermal and zero-point expansion.", "The strongest bonds, judged by their lengths, form separate C₇H₇N₂SF groups, and the shortest contact between those is H–S at 2.29 Å. Between atoms other than H it is C–F at 3.10 Å.", "The NH₄F in the mixture lies 11 meV per atom below a measured form, which is in space group P6_3mc (COD 2107259).", "No moments survive from a start with parallel spins.", "The band gap is indirect, from Γ to a point near k = (0.5, 0.28, 0). The least direct gap lies at a point near k = (0.44, 0.22, 0). Here k is in the reciprocal axes of the conventional cell."]}, "run_times": {"relaxation_and_ground_state": ["The learned potential PET-MAD, first guess at the structure, which DFT may not use (72 atoms): 21 s on 4 vCPUs (Intel Xeon).", "r²SCAN+rVV10 single point, 2 runs (72 atoms, 16 k-points, spin-polarised): 12 to 32 s each on 16 vCPUs.", "r²SCAN+rVV10 relaxation, 5 runs (72 atoms): from 6 s (16 k-points, 2 steps) to 65 s (16 k-points, 14 steps) on 16 vCPUs, summing to 2.7 min.", "r²SCAN+rVV10 single point with band energies, 3 runs (72 atoms, 16 k-points): from 10 s (bands at 30 k-points) to 43 s (bands at 15 k-points) on 16 vCPUs, summing to 96 s.", "Together these used 82 vCPU-minutes."]}}